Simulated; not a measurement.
{"formula": "BaCaZr2O6", "space_group": "Cmmm", "property": "spin–orbit splittings at the band edges", "method": {"name": "r²SCAN with spin–orbit coupling", "program": "dft", "known_error": "In our tests on 11 semiconductors with no atom heavier than tellurium, r²SCAN's split-off energies were typically 5% under the measured ones (in Carrier and Wei, arXiv:cond-mat/0403409), while its gaps are usually too narrow, and its spin splittings have had only one test against measurement (Sakano et al., arXiv:1205.3005)."}, "notes": ["The bands, and so the gap, were made self-consistent with spin–orbit coupling, with no atom moved.", "The crystal has an inversion, which with time reversal keeps every level twofold, so no band's spins are split.", "Coordinates of k are in the reciprocal axes of the conventional cell.", "The remaining notes are on the crystal's structure and ground state.", "The gap in r²SCAN is typically 20 to 30% too narrow, by our tests."], "caution": "The crystal's structure or ground state is in some doubt; see the notes after the results.", "structure": {"cell": {"a": 8.157, "b": 8.289, "c": 4.185}, "sites": [["Ba", "2a", 0, 0, 0], ["Ca", "2b", 0.5, 0, 0], ["Zr", "4f", 0.25, 0.25, 0.5], ["O", "4e", 0.25, 0.25, 0], ["O", "4h", 0.3061, 0, 0.5], ["O", "4j", 0, 0.2041, 0.5]], "relaxed_in": "r²SCAN", "starting_structure": "a calculated one from the Materials Project"}, "values": {"r²SCAN_gap_without_the_coupling_eV": 3.71, "r²SCAN_gap_with_the_coupling_eV": 3.7, "valence_top_at": "zone-boundary point k = (0, 0, 0.5)", "conduction_bottom_at": "Γ", "valence_spin_splitting_meV": 0, "valence_spin_splitting_coefficient_α_eV_Å": 0, "conduction_spin_splitting_meV": 0, "conduction_spin_splitting_coefficient_α_eV_Å": 0}, "ground_state": {"method": "r²SCAN", "program": "dft", "energy_above_hull_meV_per_atom": 80, "magnetic_order": "none"}, "notes_on_the_results": {"notes": ["Without the coupling, neither edge is a threefold level that lies clear of the other bands, so no split-off energy is given.", "The remaining notes are on the crystal's structure and ground state.", "Another structure of this formula, one from the Materials Project in space group Imm2, lies 35 meV per atom below the crystal."]}, "run_times": {"this_property": ["r²SCAN+SOC single point with band energies (10 atoms, 64 k-points, with a search for the band edges over many further k-points): 6 s on 16 vCPUs (AMD EPYC)."]}}